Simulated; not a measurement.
{"material": "amorphous Ga₀.₆Mg₀.₄O₁.₁₁N₀.₁₂ on GaN", "family": "amorphous insulators on GaN and silicon carbide", "design": {"channel": "GaN", "host": "Ga", "guest": "Mg", "share": 0.4, "nitrogen": 0.1}, "what": "one cell of amorphous Ga₀.₆Mg₀.₄O₁.₁₁N₀.₁₂", "formula": "Ga35Mg23N7O65", "method": "Quenched from the melt with the learned potential PET-MAD, which also gave the vibrations, and relaxed with its cell in r²SCAN (our DFT code). The gap with vibrations is from one snapshot, so its difference from the gap at rest is noisy. A gap is at Γ. It passes over one filled level for every 20 anions, and up to as many empty ones that are spread over fewer than ten atoms. The optical permittivity is from r²SCAN in VASP.", "check_against_measurements": {"summary": "Barriers for holes were compared with 18 photoemission values from three groups, mostly of simple oxides on GaN. A change of insulator within one group's values was 0.63 eV off, against 1.03 eV for predicting no change, but among the metal oxides alone it was hardly better than predicting no change. Barriers for electrons failed the same check (1.6 eV off, no better than no change), and oxynitrides, the interface's own dipole and the other properties are unchecked.", "properties": {"barrier for holes": {"bar": "missed, with an error in a change of 0.63 eV, where 0.5 was allowed and predicting no change gives 1.03", "least_change_taken_as_resolved": "0.65 eV"}}, "failed": {"barrier for electrons": "an error in a change of 1.63 eV, against a bar of 0.50 and 1.60 for predicting no change"}}, "known_limit": "Against 12 measured cases on GaN and SiC, ten of this method's conduction edges were within about 0.8 eV, as often high as low. MgO's was about 3 eV too low, and that of an oxide of Al and Ti 1.5 eV too high. So a change in the barrier for electrons between insulators was no better than predicting none.", "caveats": ["By our own rule, a cell is partly crystallised if its cations' strongest Bragg peak is over half a perfect crystal's. Glassy ones have 0.15 to 0.4 of it, and some lie between.", "The hybrid's gaps of these glasses can miss those of real films by about 2 eV either way. Silica's is 9.9 eV against a measured 8.9 (Afanas'ev and Stesmans, 2000), and MgO's barriers on GaN are 2.3 eV for holes and 0.1 for electrons, against a measured 1.2 and 2.8 (Supardan and colleagues, 2019)."], "quench_ps": 14.4, "partly_crystallised": false, "density_g_cm3": 4.392, "optical_permittivity_zz": 3.467, "gap_ev": {"r2scan": 2.537, "hse06": 3.532, "dielectric_dependent_pbe0": 4.61, "dielectric_dependent_pbe0_with_vibrations": 4.449}, "cations": {"Ga": {"anions_around": 4.314, "median_bond_angstrom": 1.899}, "Mg": {"anions_around": 4.696, "median_bond_angstrom": 2.04}}, "largest_force_left_ev_angstrom": 0.048, "structure_from_learned_potential": {"lattice_angstrom": [[11.632, 0.0, 0.0], [0.0, 11.632, 0.0], [0.0, 0.0, 11.632]], "sites_fractional": [["O", 0.7721, 0.7876, 0.0453], ["Ga", 0.7315, 0.0669, 0.3574], ["Ga", 0.2507, 0.5397, 0.3998], ["Mg", 0.5396, 0.853, 0.3134], ["O", 0.4069, 0.8216, 0.4227], ["O", 0.9446, 0.1537, 0.1271], ["O", 0.5972, 0.2193, 0.4716], ["O", 0.076, 0.6665, 0.6571], ["Ga", 0.208, 0.6756, 0.9421], ["O", 0.4248, 0.2763, 0.6438], ["Ga", 0.9809, 0.6106, 0.7741], ["O", 0.3953, 0.4759, 0.8784], ["O", 0.2639, 0.6548, 0.5135], ["Mg", 0.7885, 0.7957, 0.731], ["O", 0.3455, 0.064, 0.5272], ["O", 0.0881, 0.5273, 0.4013], ["O", 0.702, 0.756, 0.333], ["Mg", 0.6159, 0.4072, 0.1281], ["Ga", 0.9144, 0.0008, 0.1383], ["O", 0.3863, 0.5909, 0.327], ["O", 0.2097, 0.9635, 0.1189], ["O", 0.8459, 0.0702, 0.4811], ["Mg", 0.6925, 0.6408, 0.0137], ["O", 0.2063, 0.3931, 0.9818], ["O", 0.7444, 0.4524, 0.3891], ["Ga", 0.0988, 0.8415, 0.6399], ["O", 0.6765, 0.106, 0.6969], ["O", 0.6537, 0.8871, 0.8067], ["Ga", 0.3707, 0.9384, 0.0867], ["Ga", 0.1252, 0.8352, 0.1761], ["Ga", 0.3402, 0.4622, 0.0448], ["Mg", 0.3117, 0.8684, 0.782], ["O", 0.5365, 0.3584, 0.2744], ["Mg", 0.0541, 0.5991, 0.2523], ["Ga", 0.2362, 0.6176, 0.6682], ["O", 0.6841, 0.5556, 0.1642], ["Ga", 0.2383, 0.8149, 0.4199], ["Ga", 0.3525, 0.4011, 0.5854], ["N", 0.2872, 0.3866, 0.4401], ["Ga", 0.802, 0.0207, 0.6341], ["O", 0.6066, 0.6459, 0.4968], ["O", 0.1106, 0.1953, 0.5004], ["Ga", 0.4329, 0.7341, 0.0183], ["Ga", 0.4057, 0.9148, 0.5576], ["Mg", 0.386, 0.2099, 0.1164], ["O", 0.552, 0.9757, 0.5464], ["O", 0.4622, 0.0651, 0.0795], ["Mg", 0.6828, 0.1699, 0.8547], ["O", 0.3616, 0.1804, 0.2872], ["Ga", 0.3981, 0.18, 0.7675], ["O", 0.8823, 0.6243, 0.2417], ["O", 0.8076, 0.3489, 0.1268], ["O", 0.2514, 0.8597, 0.5886], ["Ga", 0.7837, 0.4545, 0.8687], ["O", 0.0145, 0.3119, 0.9095], ["Ga", 0.3801, 0.3393, 0.3173], ["Mg", 0.6272, 0.0446, 0.1288], ["Ga", 0.9589, 0.1833, 0.5384], ["Ga", 0.8976, 0.2619, 0.2339], ["Ga", 0.655, 0.3232, 0.3731], ["O", 0.8696, 0.957, 0.767], ["Mg", 0.2601, 0.403, 0.8212], ["O", 0.4235, 0.0269, 0.7657], ["O", 0.0662, 0.0009, 0.609], ["O", 0.1983, 0.2059, 0.1053], ["O", 0.033, 0.8043, 0.4904], ["O", 0.9023, 0.7302, 0.8252], ["O", 0.0966, 0.5687, 0.8782], ["O", 0.1254, 0.8899, 0.7926], ["Ga", 0.56, 0.7532, 0.7894], ["Mg", 0.4391, 0.657, 0.4792], ["O", 0.2725, 0.2355, 0.8398], ["O", 0.7943, 0.296, 0.8576], ["Mg", 0.2128, 0.0911, 0.2439], ["O", 0.6681, 0.657, 0.7258], ["Ga", 0.7317, 0.5913, 0.3121], ["O", 0.9249, 0.1542, 0.6915], ["O", 0.3419, 0.8542, 0.9504], ["O", 0.6454, 0.4664, 0.9458], ["O", 0.085, 0.0885, 0.8941], ["N", 0.0339, 0.4693, 0.1334], ["N", 0.443, 0.8105, 0.167], ["N", 0.9757, 0.8797, 0.2325], ["O", 0.2247, 0.4589, 0.6709], ["O", 0.7679, 0.2174, 0.3134], ["Ga", 0.1375, 0.346, 0.1763], ["O", 0.8561, 0.5525, 0.9797], ["Mg", 0.096, 0.3565, 0.4499], ["O", 0.5389, 0.2474, 0.8294], ["Ga", 0.5663, 0.9815, 0.7046], ["Ga", 0.7351, 0.7396, 0.4957], ["Mg", 0.9302, 0.3131, 0.7471], ["O", 0.2753, 0.6964, 0.7982], ["Ga", 0.1527, 0.2197, 0.9468], ["O", 0.4555, 0.8175, 0.6923], ["O", 0.6757, 0.4138, 0.6363], ["O", 0.4665, 0.3508, 0.0541], ["O", 0.0409, 0.2911, 0.2963], ["O", 0.9412, 0.3426, 0.5515], ["Mg", 0.4756, 0.1091, 0.4233], ["Ga", 0.19, 0.0595, 0.5133], ["Ga", 0.3344, 0.69, 0.2147], ["O", 0.5835, 0.0223, 0.3131], ["Mg", 0.0087, 0.6407, 0.5011], ["O", 0.8451, 0.6257, 0.5167], ["Ga", 0.0167, 0.0303, 0.7629], ["Ga", 0.023, 0.9143, 0.3807], ["Ga", 0.5169, 0.3853, 0.9002], ["O", 0.2865, 0.405, 0.1983], ["O", 0.7717, 0.8646, 0.5799], ["N", 0.1718, 0.9735, 0.375], ["Mg", 0.7818, 0.9365, 0.9286], ["Ga", 0.0552, 0.4536, 0.9772], ["O", 0.1005, 0.7658, 0.0258], ["N", 0.3162, 0.623, 0.0587], ["Ga", 0.867, 0.5, 0.1322], ["N", 0.1877, 0.7277, 0.2803], ["Mg", 0.1126, 0.9347, 0.9591], ["Mg", 0.9294, 0.7587, 0.9849], ["Mg", 0.8651, 0.2262, 0.9964], ["O", 0.7298, 0.0895, 0.9919], ["Ga", 0.5995, 0.5501, 0.6272], ["Mg", 0.8176, 0.459, 0.5501], ["O", 0.9417, 0.9344, 0.9979], ["O", 0.8899, 0.4824, 0.7479], ["Mg", 0.597, 0.262, 0.6336], ["Mg", 0.8111, 0.8031, 0.21], ["O", 0.4428, 0.5339, 0.607], ["O", 0.5537, 0.6953, 0.9337], ["O", 0.7721, 0.9858, 0.2165]]}, "structure_after_r2scan": {"lattice_angstrom": [[11.384, -0.042, -0.079], [-0.042, 11.669, -0.041], [-0.079, -0.041, 11.776]], "sites_fractional": [["O", 0.7734, 0.7782, 0.0453], ["Ga", 0.734, 0.0662, 0.3563], ["Ga", 0.253, 0.5382, 0.3979], ["Mg", 0.5389, 0.856, 0.3154], ["O", 0.4059, 0.8225, 0.4223], ["O", 0.9445, 0.1514, 0.1242], ["O", 0.5995, 0.2243, 0.4748], ["O", 0.0798, 0.6702, 0.658], ["Ga", 0.212, 0.6736, 0.9408], ["O", 0.4222, 0.2766, 0.6404], ["Ga", 0.987, 0.6086, 0.7719], ["O", 0.3863, 0.4775, 0.8819], ["O", 0.2613, 0.6539, 0.5108], ["Mg", 0.7923, 0.7961, 0.7322], ["O", 0.3462, 0.0642, 0.5297], ["O", 0.0876, 0.5238, 0.3983], ["O", 0.7011, 0.7507, 0.3343], ["Mg", 0.619, 0.3977, 0.1297], ["Ga", 0.9135, 0.9987, 0.1364], ["O", 0.3904, 0.5927, 0.3275], ["O", 0.2066, 0.9632, 0.1214], ["O", 0.8451, 0.0668, 0.481], ["Mg", 0.6911, 0.6342, 0.0079], ["O", 0.201, 0.3921, 0.9915], ["O", 0.7425, 0.4556, 0.3893], ["Ga", 0.1012, 0.8405, 0.6399], ["O", 0.6757, 0.1065, 0.699], ["O", 0.6558, 0.8895, 0.8094], ["Ga", 0.3692, 0.9414, 0.0912], ["Ga", 0.1245, 0.8317, 0.1741], ["Ga", 0.3403, 0.4631, 0.047], ["Mg", 0.3132, 0.8737, 0.7851], ["O", 0.5388, 0.3503, 0.2718], ["Mg", 0.0538, 0.5956, 0.2524], ["Ga", 0.2479, 0.6198, 0.6671], ["O", 0.6868, 0.5493, 0.159], ["Ga", 0.2313, 0.8126, 0.4203], ["Ga", 0.3476, 0.4025, 0.5896], ["N", 0.2904, 0.3882, 0.4414], ["Ga", 0.8006, 0.0195, 0.6345], ["O", 0.6052, 0.6493, 0.5072], ["O", 0.1097, 0.1959, 0.5027], ["Ga", 0.4337, 0.7393, 0.0219], ["Ga", 0.4057, 0.9151, 0.5556], ["Mg", 0.3863, 0.2128, 0.1214], ["O", 0.5551, 0.9762, 0.5507], ["O", 0.462, 0.0685, 0.0834], ["Mg", 0.6759, 0.1696, 0.8547], ["O", 0.3591, 0.1794, 0.2902], ["Ga", 0.3899, 0.1865, 0.7647], ["O", 0.8825, 0.6246, 0.24], ["O", 0.8022, 0.3433, 0.1258], ["O", 0.2544, 0.8561, 0.5891], ["Ga", 0.7814, 0.4529, 0.8575], ["O", 0.0111, 0.3108, 0.9107], ["Ga", 0.3809, 0.3366, 0.3211], ["Mg", 0.6281, 0.0473, 0.1274], ["Ga", 0.9548, 0.1847, 0.537], ["Ga", 0.9009, 0.2598, 0.2299], ["Ga", 0.6589, 0.3212, 0.3729], ["O", 0.8722, 0.9571, 0.7667], ["Mg", 0.2401, 0.4154, 0.8263], ["O", 0.4194, 0.034, 0.7699], ["O", 0.067, 0.9975, 0.6081], ["O", 0.2015, 0.2029, 0.1021], ["O", 0.0442, 0.8007, 0.4826], ["O", 0.906, 0.7255, 0.8263], ["O", 0.1045, 0.5591, 0.8755], ["O", 0.1285, 0.8923, 0.7918], ["Ga", 0.5608, 0.7558, 0.7943], ["Mg", 0.4383, 0.6607, 0.4795], ["O", 0.2606, 0.2462, 0.8298], ["O", 0.7903, 0.2946, 0.854], ["Mg", 0.2071, 0.0932, 0.2445], ["O", 0.67, 0.658, 0.7343], ["Ga", 0.7337, 0.5895, 0.308], ["O", 0.9265, 0.1537, 0.6884], ["O", 0.3423, 0.8589, 0.9536], ["O", 0.645, 0.4728, 0.9357], ["O", 0.086, 0.088, 0.894], ["N", 0.0309, 0.4651, 0.1363], ["N", 0.444, 0.8141, 0.169], ["N", 0.9739, 0.8782, 0.2293], ["O", 0.2193, 0.4623, 0.6709], ["O", 0.7733, 0.2165, 0.3152], ["Ga", 0.1413, 0.3447, 0.1698], ["O", 0.8675, 0.5371, 0.975], ["Mg", 0.096, 0.3536, 0.4451], ["O", 0.5335, 0.2519, 0.8287], ["Ga", 0.5618, 0.9818, 0.7083], ["Ga", 0.7385, 0.7378, 0.4959], ["Mg", 0.93, 0.3095, 0.7487], ["O", 0.2798, 0.6992, 0.7996], ["Ga", 0.1526, 0.2216, 0.9462], ["O", 0.4586, 0.8255, 0.6972], ["O", 0.674, 0.4191, 0.6415], ["O", 0.4687, 0.3508, 0.0514], ["O", 0.0494, 0.284, 0.2913], ["O", 0.9365, 0.3417, 0.5441], ["Mg", 0.4761, 0.1106, 0.4277], ["Ga", 0.1881, 0.0602, 0.5114], ["Ga", 0.3363, 0.6906, 0.216], ["O", 0.5821, 0.0238, 0.3185], ["Mg", 0.0172, 0.6382, 0.5014], ["O", 0.8503, 0.6259, 0.5184], ["Ga", 0.0217, 0.0304, 0.7606], ["Ga", 0.0208, 0.913, 0.3769], ["Ga", 0.5119, 0.3891, 0.8987], ["O", 0.292, 0.4038, 0.2], ["O", 0.777, 0.8619, 0.5812], ["N", 0.1712, 0.9751, 0.3742], ["Mg", 0.7833, 0.9414, 0.9238], ["Ga", 0.0423, 0.4558, 0.9794], ["O", 0.1028, 0.7639, 0.023], ["N", 0.3187, 0.624, 0.0613], ["Ga", 0.8623, 0.497, 0.131], ["N", 0.1872, 0.7263, 0.2786], ["Mg", 0.1147, 0.9349, 0.9585], ["Mg", 0.9303, 0.7597, 0.9835], ["Mg", 0.864, 0.2253, 0.9936], ["O", 0.7288, 0.0912, 0.9903], ["Ga", 0.5968, 0.5549, 0.6347], ["Mg", 0.817, 0.4616, 0.5511], ["O", 0.9414, 0.9333, 0.9975], ["O", 0.894, 0.4798, 0.7432], ["Mg", 0.5972, 0.2645, 0.6353], ["Mg", 0.8098, 0.7975, 0.2077], ["O", 0.4351, 0.5416, 0.6157], ["O", 0.5519, 0.6982, 0.9352], ["O", 0.7692, 0.9857, 0.2145]]}, "run_times": ["r²SCAN and HSE06 on the channel's crystal in our DFT code (4 atoms): 11 s on 16 vCPUs (Intel Xeon).", "melt, quench and vibrations of the glass with PET-MAD, 6 runs (130 atoms): 2,520 to 3,074 s each on 4 vCPUs (AMD EPYC).", "r²SCAN relaxation of the glass in our DFT code, 6 runs (130 atoms): 175 to 736 s each on 16 vCPUs (Intel Xeon).", "levels of the glass in our DFT code, once with HSE06 and twice with dielectric-dependent PBE0, 6 runs (130 atoms): 606 to 897 s each on 16 vCPUs (Intel Xeon).", "melt and quench of the insulator on the channel with PET-MAD, 10 runs (311 atoms): 611 to 3,548 s each on 16 vCPUs (AMD EPYC, Intel Xeon).", "r²SCAN relaxation of the stack in our DFT code, 10 runs (401 atoms): 311 to 645 s each on 16 vCPUs (AMD EPYC, Intel Xeon)."]}